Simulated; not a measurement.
{"property": "XPS core-level shifts at a defect", "host": "zinc-blende ZnSe", "formula": "ZnSe", "space_group": "F-43m", "defect": "Li on a site of Zn", "symbol": "Li_Zn(-1)", "charge": -1, "series": ["Core-level shifts of the host's atoms around a guest on a site of Zn in zinc-blende ZnSe"], "method": "Every value is calculated by DFT, and not measured, in the plane-wave PAW program VASP 6.6.1. The cell has 216 sites, on a lattice from r²SCAN in our DFT code, with one mean-value k-point, a cutoff of 320 eV, a finer grid for the density than usual and the PAW files Li_GW, Se_GW and Zn. The start is the lowest state of this charge in an earlier search of many sites, shapes and spins, in r²SCAN and HSE06. Its relaxation is in the meta-GGA r²SCAN, as a closed shell. That state's bonds, charges and core levels are used to choose at most three atoms, within 5.5 Å of the defect. On that structure, r²SCAN, the screened hybrid HSE06 and the GGA PBEsol give each one's binding energy as the difference of two total energies (ΔSCF), without and with a whole core hole. Its electron leaves the cell, the valence electrons relax, and the atoms and the other core electrons are held. The hole has no spin, and there is no spin–orbit coupling. Such an energy holds a constant of the PAW file, so only its shift is given, from a reference in the same supercell. Our own code aligns each cell with the perfect one by its far atoms' core levels, and takes out the potential of a charged defect's images, as Kumagai and Oba's point charges (Phys. Rev. B 89, 195205) in the crystal's calculated static permittivity. Bader charges are from critic2, with the smooth valence density summed in the whole density's basins, so they can differ from all-electron ones. The warm-ups start from neutral atoms' density, which in a charged cell draws a harmless warning from VASP's mixer (BRMIX).", "definitions": "A positive shift is to a higher binding energy. It's that between two peaks of one sample, with one Fermi level, in the limit of few defects. A defect that moves the Fermi level also moves all the peaks together, which isn't counted. A charged defect's own potential is counted, with no screening by free carriers or by a nearby defect of the other sign. The initial-state part is from the Kohn–Sham core level in the ground state, and the screening part is the rest, which is negative where the electrons screen the hole better than at the reference. The final state is the one that an SCF with a closed shell reached, and there are no satellites, widths or intensities. Few atoms lie beside a dilute defect, so a shift doesn't show that its peak could be seen. A small v is a vacancy.", "lab_check": "This method missed its lab check, whose mark was a mean miss of 25%. On 36 shifts of a host's atom with one or two known bonds changed, r²SCAN's mean miss was 0.63 eV, or 56% of the measured shifts' mean size (59% in HSE06 and 52% in PBEsol). Of the 34 that were measured at 0.3 eV or more, it gave 33 the right sign and 1 almost no shift, but it gave the smaller shift of Si–H in silicon the wrong sign. All are lines of O, C, Si, Ge or As, so no metal's line was checked, and none was measured at a lone defect in a bulk crystal. They are of the same bond at a surface, at an interface or in a film, where its strain, screening and charge differ. Our shift was too large in 13 of the 14 where our defect was charged (mostly O–H), and too small in 15 of the 22 where it was neutral. On 6 shifts between two forms of a guest, mostly in heavily doped or implanted samples, r²SCAN's mean miss was 2.55 eV (89%), with every sign right. Most of that miss is from two shifts in SiO₂ between forms of opposite charge, which it made about 2.5 times too large.", "known_error": "In our tests in r²SCAN, a cell about twice as large moved 35 shifts at 16 charged defects by a mean 0.02 eV (1.5% of their mean size) and at most 0.08, and 12 shifts at 6 neutral ones by a mean 0.04 eV (6%) and at most 0.15, at a deep defect in silicon. A cutoff of 600 eV with harder PAW files for the light elements moved 20 shifts by a mean 0.01 eV (0.7%). Like atoms' core levels in the perfect cells differ by up to 0.04 eV, and mostly by under 0.01, so a shift of under 0.1 eV means little. Searching 61 defects again, with three times the random moves, found a lower state at 7 of their 183 stable charges (4%).", "notes": ["Li's own line isn't given, as this defect is the reference for Li's other forms in this crystal."], "lines": [{"line": "Se 3d", "atom": "Se5", "which": "the Se whose bonds the defect changes most, or one of several such, which is on or near a site of its own, 2.5 Å from the nearest part of the defect", "neighbours_in_r²SCAN": "3 Zn at 2.41 Å and 1 Li at 2.47 Å", "Bader_charge_in_r²SCAN_e": -0.89, "against": "the line of Se in the perfect crystal", "shift_eV": {"r²SCAN": -0.72, "HSE06": -0.74, "PBEsol": -0.68}, "agreement_between_methods": "The three methods agree on the sign. They span 0.06 eV, or 8% of their mean size.", "parts_in_r²SCAN_eV": {"initial_state": -0.82, "screening": 0.1}, "alignment_and_images_included_in_r²SCAN_eV": -0.26, "reference_sites_in_r²SCAN": [{"neighbours": "4 Zn at 2.45 Å", "Bader_charge_e": -0.8}]}, {"line": "Zn 2p", "atom": "Zn16", "which": "of the Zn at and around the defect, the one with the largest initial-state shift, which is on or near a site of its own, 4.0 Å from the nearest part of the defect", "neighbours_in_r²SCAN": "4 Se at 2.41 to 2.47 Å", "Bader_charge_in_r²SCAN_e": 0.8, "against": "the line of Zn in the perfect crystal", "shift_eV": {"r²SCAN": -0.38, "HSE06": -0.39, "PBEsol": -0.36}, "agreement_between_methods": "The three methods agree on the sign. They span 0.03 eV, or 8% of their mean size.", "parts_in_r²SCAN_eV": {"initial_state": -0.39, "screening": 0.01}, "alignment_and_images_included_in_r²SCAN_eV": -0.25, "reference_sites_in_r²SCAN": [{"neighbours": "4 Se at 2.45 Å", "Bader_charge_e": 0.8}]}], "structure_in_r²SCAN": {"shape": "One Li lies on a 4-fold site of Zn, with 4 Se at 2.47 Å.", "largest_force_eV_per_Å": 0.02, "triplet_above_the_closed_shell_at_this_structure_and_k_point_eV": 2.41, "nearest_and_most_shifted_atoms": {"columns": "atom, x, y and z (Å from the defect's middle), Bader charge (e), and initial-state shift (eV; Se 3d and Zn 2p) from its own site in the perfect crystal, or for one of the defect's own atoms from its reference", "rows": ["Li1 0.000 0.000 0.000 +0.84 –", "Se2 1.422 -1.426 -1.422 -0.89 -0.82", "Se3 1.422 1.422 1.427 -0.89 -0.82", "Se4 -1.426 1.422 -1.422 -0.89 -0.82", "Se5 -1.424 -1.424 1.424 -0.89 -0.82", "Zn6 2.811 2.811 0.039 +0.80 -0.39", "Zn7 2.811 -0.038 -2.811 +0.80 -0.39", "Zn8 -0.039 2.811 -2.811 +0.80 -0.39", "Zn9 0.034 -2.815 -2.811 +0.80 -0.39", "Zn10 2.811 -2.815 -0.035 +0.80 -0.39", "Zn11 -2.815 0.035 -2.811 +0.80 -0.39", "Zn12 2.811 0.035 2.815 +0.80 -0.39", "Zn13 0.034 2.812 2.815 +0.80 -0.39", "Zn14 -2.815 2.812 -0.034 +0.80 -0.39", "Zn15 -0.038 -2.814 2.814 +0.80 -0.39", "Zn16 -2.814 -2.814 0.038 +0.80 -0.39", "Zn17 -2.814 -0.038 2.814 +0.80 -0.39"]}, "primitive_cell_Å": ["2.8333 -2.8333 0.0000", "-2.8333 0.0000 -2.8333", "2.8333 2.8333 0.0000"], "supercell_matrix": [[-3, 0, 3], [-3, 0, -3], [-3, -6, -3]], "nearest_image_Å": 17}, "run_times": ["r²SCAN relaxation in VASP, with core levels and a triplet's single point (216 atoms): 2,790 s on 16 vCPUs (AMD EPYC).", "r²SCAN relaxation of the perfect cell in VASP, with core levels (216 atoms): 1,270 s on 16 vCPUs (AMD EPYC).", "r²SCAN single point in VASP, and its Bader charges in critic2, 2 runs (216 atoms): 962 to 1,218 s each on 16 vCPUs (AMD EPYC, Intel Xeon).", "r²SCAN single points without a core hole and with each, in VASP, from a semilocal warm-up, 3 runs (216 atoms): 1,303 to 2,338 s each on 16 vCPUs (Intel Xeon).", "HSE06 single point without a core hole, in VASP, from a semilocal warm-up, 2 runs (216 atoms): 5,394 to 6,090 s each on 16 vCPUs (Intel Xeon).", "HSE06 single point with a core hole, in VASP, from a semilocal warm-up, 4 runs (216 atoms): 5,225 to 7,931 s each on 16 vCPUs (AMD EPYC, Intel Xeon).", "PBEsol single points without a core hole and with each, in VASP, from a semilocal warm-up, 3 runs (216 atoms): 960 to 1,345 s each on 16 vCPUs (AMD EPYC, Intel Xeon).", "PBEsol single point without a core hole, in VASP, from a semilocal warm-up (216 atoms): 450 s on 16 vCPUs (AMD EPYC)."]}